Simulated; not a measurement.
{"formula": "MgGeAs2", "space_group": "I-42d", "property": "self-trapping of a carrier as a small polaron", "of": {"carrier": "electron"}, "method": {"name": "r²SCAN supercell at one k-point, searched from several distortions in PBEsol, with the carrier's self-interaction avoided by taking its energy from an orbital of the distorted, neutral cell and its forces from a run with a twentieth of it, and corrected for the cell's size", "program": "VASP 6.6.1, with our DFT code for the permittivities, and pydefect 0.10.1 for the correction", "known_error": "In 34 cases in oxides and halides, of which only three were free holes, it agreed with measurement on whether a carrier traps itself."}, "notes": ["A starting distortion around a single atom was calculated for Ge, and for no other element.", "The remaining notes are on the crystal's structure and ground state.", "The gap in r²SCAN is typically 20 to 30% too narrow, by our tests."], "values": {"trapping_energy_eV": 0.0}, "structure": {"cell": {"a": 5.962, "c": 11.097}, "sites": [["Mg", "4a", 0, 0, 0], ["Ge", "4b", 0, 0, 0.5], ["As", "8d", 0.2752, 0.25, 0.125]], "relaxed_in": "r²SCAN", "starting_structure": "a calculated one from the Materials Project"}, "ground_state": {"method": "r²SCAN", "program": "our DFT code", "energy_above_hull_meV_per_atom": 8, "magnetic_order": "none"}, "notes_on_the_results": {"notes": ["The supercell has 48 atoms, and its images lie 10.9 Å apart. In that cell, at one mean-value k-point, away from Γ, VASP relaxed two starting distortions with PBEsol, in which none bound the electron, and then the likeliest of them with r²SCAN. In r²SCAN, at that k-point, the undistorted cell's lowest empty orbital is 58% on As and 37% on Ge, counting only what lies within spheres about the atoms, which would miss much of it if it is s-like.", "No self-trapped electron was found. Held on and around one Ge (one with 4 As neighbours), it costs 0.47 eV more than a free electron at the conduction-band bottom, and is on the verge of spreading out. So the trapping energy is given as 0. A large polaron, wider than the cell, isn't ruled out."]}, "run_times": {"this_property": ["Our DFT code, r²SCAN single point (8 atoms, 75 k-points): 8 s on 4 vCPUs (AMD EPYC).", "Our DFT code, r²SCAN DFPT Γ-point phonons, permittivity and Born charges with their ground state (8 atoms, 147 k-points, 8×8×8 k-mesh for the density and further k-points of its own for the field's response): 7.6 min on 4 vCPUs (Intel Xeon Platinum 8259CL).", "pydefect, finite-size charge corrections, 2 runs: 2 to 3 s each on 4 vCPUs (Intel Xeon)."]}}